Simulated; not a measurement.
{"formula": "Pt9InSn2", "space_group": "P4/mmm", "property": "Mössbauer parameters", "of": {"nucleus": "119Sn"}, "method": {"name": "r²SCAN", "program": "dft", "known_error": "In our tests its isomer shifts missed 27 measured ones by 0.12 mm/s on average, and its splittings were typically a quarter off, and too large for tin(II)."}, "notes": ["The parameters are for atoms at rest. Velocities are for the γ ray of 23.87 keV. The splitting has the sign of eQVzz, for the excited level's tabulated quadrupole moment Q of −132 mb (Stone, IAEA, INDC(NDS)-0833, 2021).", "The isomer shift is against CaSnO₃ or SnO₂, from the density at the nucleus by a straight line that is fitted to the measured shifts of 27 sites. How well it ranks similar crystals hasn't been tested.", "Spin–orbit coupling is left out, which can move the gradients at and beside Pt, In and Sn. In our tests it moved some heavy elements' by next to nothing, and Bi's in Bi₂Se₃ by over half."], "structure": {"cell": {"a": 4.021, "c": 12.059}, "sites": [["Pt", "1a", 0, 0, 0], ["Pt", "2e", 0, 0.5, 0.5], ["Pt", "2g", 0, 0, 0.3343], ["Pt", "4i", 0, 0.5, 0.167], ["In", "1c", 0.5, 0.5, 0], ["Sn", "2h", 0.5, 0.5, 0.3309]], "relaxed_in": "r²SCAN", "starting_structure": "a calculated one from the Alexandria database"}, "values": {"sites": {"Sn": {"isomer_shift_mm_per_s": 1.43, "quadrupole_splitting_mm_per_s": 0.01, "Vzz_1e21_V_per_m2": -0.139, "asymmetry": 0, "Vzz_axis": "along c"}}}, "ground_state": {"method": "r²SCAN", "program": "dft", "energy_above_hull_meV_per_atom": 0, "magnetic_order": "none"}, "notes_on_the_results": {"notes": ["By Löwdin's projections, Sn's valence shell holds 1.45 s and 2.56 p electrons, of which the p orbital along the axis of Vzz holds 0.85 electrons, and the two across it 0.85 each on average. These counts move charge from anions to cations, so they compare only between sites with like neighbours, and to about 0.03 electron. In our tests an imbalance of under 0.2 electron followed the gradient poorly. In a few test crystals an s electron was worth about +3.6 mm/s of shift, and a p electron −0.4."]}, "run_times": {"this_property": ["r²SCAN single point with electric field gradients (12 atoms, 968 k-points): 12 s on 16 vCPUs (AMD EPYC).", "r²SCAN single point with electric field gradients (12 atoms, 432 k-points): 21 s on 4 vCPUs (AMD EPYC).", "r²SCAN single point (12 atoms, 432 k-points): 32 s on 4 vCPUs (AMD EPYC).", "Together these used 6.7 vCPU-minutes."]}}